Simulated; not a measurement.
{"title": "Next cycle's ligand exchange, on β-Si₃N₄(0001) with 6.0 NH₂ and 6.0 NH per nm²: first HfCl₄ binds at N–H and loses Cl as HCl; then NH₃ replaces the grafted group's Cl with NH₂, releasing HCl (three times); and in this step AlMe₃ monomer binds at the grafted group's N–H and loses Me as CH₄", "sort": "next cycle's ligand exchange", "process": "Steps of this sort occur in a precursor's half-cycle of atomic layer deposition. These molecules and this surface are one of many combinations that were calculated for comparison, and need not be a working process.", "equation": "Hf–N–H* + AlMe₃ → Hf–N–AlMe₂* + CH₄", "notation": "A star marks what is bound to the surface. The atoms before a grafted atom count the surface's hydrogens that its ligands have taken, and it may be bonded to more. Me is methyl. AlMe₃ arrives as a monomer. Such compounds can form dimers or chains, and the energies leave out what it takes to part those.", "surface": "β-Si₃N₄(0001) with 6.0 NH₂ and 6.0 NH per nm², carrying the product of N–H* + HfCl₄ → N–HfCl₃* + HCl, and then of N–HfCl₃* + NH₃ → N–HfCl₂(NH₂)* + HCl, and then of N–HfCl₂(NH₂)* + NH₃ → N–HfCl(NH₂)₂* + HCl, and then of N–HfCl(NH₂)₂* + NH₃ → N–Hf(NH₂)₃* + HCl. Its Hf atom is bonded to one N and two NH₂ of the face's own", "molecules": ["HfCl₄, hafnium tetrachloride", "NH₃, ammonia", "AlMe₃, trimethylaluminium (TMA)", "CH₄, methane"], "series": [{"series": "on β-Si₃N₄(0001) with 6.0 NH₂ and 6.0 NH per nm²: first HfCl₄ binds at N–H and loses Cl as HCl; then NH₃ replaces the grafted group's Cl with NH₂, releasing HCl (three times); and in this step AlL₃ binds at the grafted group's N–H and loses L as HL", "what_changes": "the ligand L", "here": "Me (monomer)"}, {"series": "on β-Si₃N₄(0001) with 6.0 NH₂ and 6.0 NH per nm², at a grafted M–NH₂: AlMe₃ monomer binds at N–H and loses Me as CH₄", "what_changes": "the hydroxide or amide that is grafted beneath", "here": "Hf(NH₂)₃"}], "method": {"slab": "The slab was cut from the bulk crystal, with five atomic planes. Its lowest layers are held at the bulk's places, and their cut bonds are capped with H. Its top was annealed with the learned potential PET-MAD-S 1.6, and r²SCAN+rVV10 then chose among several forms. The cell has r²SCAN+rVV10's own lattice constants. The crystal's own narrow channels run straight through the slab, to its held back. For this record DFT relaxed all but the 60 held atoms of the slab's 168 (HfSi₄₅N₇₂H₅₀), in a periodic cell of 13.16 by 13.16 Å at 120° (1.50 nm²) that is 27.5 Å high.", "dft": "Plane-wave PAW DFT in our DFT code, with a cutoff of 510 eV (around which the plane waves fade out), the Γ point alone, Gaussian smearing of 0.01 eV and a dipole correction. Each gas is one molecule in a box, at the same cutoff. Structures were converged on r²SCAN+rVV10's own forces, to 0.03 eV/Å unless a doubt says otherwise, by our optimiser, in which a learned potential only chooses the next point. Each energy is then a single point with a search for lower electronic states, magnetic ones included. The values in HSE06-D3(BJ), rev-vdW-DF2, RPBE and ωB97M-V are such single points on r²SCAN+rVV10's structures, and not those methods' own minima or saddles. RPBE has no dispersion term, so can put a state that dispersion binds, as it does a large adsorbed molecule, far too high.", "search": "Paths were searched with the potential PET-MAD (PET-MAD-S 1.6, learned from r²SCAN without spin), with D3(BJ) added. From 8 choices of reacting atoms it relaxed 266 poses with the bonds half made, tried to climb from 34 of them to saddles, and drove the bonds from 20 other starts, and found 54 paths, repeats included. The choices were of these sorts: at an NH₂ bonded to one Hf, with that group's own hydrogen; at an NH₂ bonded to one Hf, with the proton of a neighbour, an NH₂ bonded to one Hf. A second learned potential made 176 further searches for saddles and relaxed 200 poses of the adsorbed gas. The path that is given began as the second potential's proposal. 5 of the lowest paths were then tried in DFT. The record gives one that runs downhill from the gas if there is one, and otherwise the lowest, preferring those without side reactions. Each saddle has a negative curvature in DFT, and was followed down on both sides. A lower path, or another reaction altogether, may exist. Any barrier between the gas and the path's start wasn't searched for in DFT.", "zero_point_terms": "They are harmonic, from the vibrations of 17 atoms at and around the reacting bonds, with all the others held. Each is for r²SCAN+rVV10's own states, and needn't suit a method whose value is between others.", "warnings": "The optimiser's points go through the program's interface for dynamics, which can warn of a trajectory's energy whenever the search jumps to an unrelated structure. A real change of electronic state at a given structure shows against its single point, and is then listed as a doubt."}, "known_errors": ["This sort of step missed our check against measurements. Against 4 measured apparent activation energies, of silanes with silica's OH and of water with Al–CH₃, with zero-point terms added, r²SCAN+rVV10 was off by 0.27 eV on average (31% of their mean size), and too low in 2. On the same structures the error was 0.26 eV (30%) in HSE06-D3(BJ), 0.28 eV (33%) in rev-vdW-DF2, 0.48 eV (56%) in RPBE. Of 5 differences over 0.3 eV between those cases, r²SCAN+rVV10 had the right sign in 3, and was off by 0.45 eV (55%) on average. One reference was measured in supercritical CO₂, and one is our slope through two measured rates. No barrier of a metal precursor, or on a nitride, was checked. As a rough test of energies, one molecule's ligand exchanges in r²SCAN+rVV10 released this share of a whole cycle's measured heat, which includes the film's condensation: 72% for Al₂O₃.", "In 97 random steps of this kind, searched with one potential, a second search with twice the tries found a path more than 0.1 eV lower, or one with no barrier, in 16, where barriers averaged 0.9 eV. Three slower ones hadn't ended, and neither search can find a mechanism that wasn't among its routes.", "On our structures, mostly of non-metals, VASP's single points repeated 133 of r²SCAN+rVV10's barriers to 0.008 eV on average (1% of their mean size), and 159 reaction energies to 0.012 eV (1%). A finer k-mesh moved such values by under 0.01 eV on average (under 1%), and by 0.17 eV at most.", "Energies are electronic ones, extrapolated to no smearing, with no zero-point, thermal or entropy terms and no spin–orbit coupling. They hold for this slab and coverage, and the slab's size wasn't varied for this case."], "doubts": ["Some of these results are doubtful; see the notes after them."], "reacting_bonds": {"site_and_mechanism": "at an NH₂ bonded to one Hf, with that group's own hydrogen", "bonds_to_form": ["H164–C170", "Al169–N163"], "bonds_to_break": ["N163–H164", "Al169–C170"]}, "outcome": "One saddle was found on the path.", "values": [{"quantity": "barrier", "definition": "The energy of the saddle less that of the adsorbed complex. The path itself starts 0.35 eV above the latter, and no barrier between those two was calculated.", "eV": {"r²SCAN+rVV10": 1.29, "HSE06-D3(BJ)": 1.35, "rev-vdW-DF2": 1.26, "RPBE": 1.28, "ωB97M-V": 1.42}, "agreement": "The slab's 4 methods with dispersion span 0.16 eV, or 12% of r²SCAN+rVV10's value.", "zero_point_term_to_add_eV": {"r²SCAN+rVV10": -0.12}}, {"quantity": "saddle's energy from the gas", "definition": "The energy of the saddle less that of the reactants apart. It's negative where the saddle lies below the gas's level.", "eV": {"r²SCAN+rVV10": -0.65, "HSE06-D3(BJ)": -0.61, "rev-vdW-DF2": -0.42, "RPBE": 0.46, "ωB97M-V": -0.51}, "agreement": "The slab's 4 methods with dispersion agree on the sign, and span 0.23 eV, or 35% of r²SCAN+rVV10's value. RPBE, without dispersion, has the opposite sign to r²SCAN+rVV10.", "zero_point_term_to_add_eV": {"r²SCAN+rVV10": -0.05}}, {"quantity": "reverse barrier", "definition": "The energy of the saddle less that of the path's end.", "eV": {"r²SCAN+rVV10": 1.85, "HSE06-D3(BJ)": 1.86, "rev-vdW-DF2": 1.85, "RPBE": 2.19, "ωB97M-V": 1.98}, "agreement": "The slab's 4 methods with dispersion span 0.13 eV, or 7% of r²SCAN+rVV10's value.", "zero_point_term_to_add_eV": {"r²SCAN+rVV10": -0.11}}, {"quantity": "adsorption energy", "definition": "The energy of the adsorbed complex less that of the reactants apart. It's negative where the gas binds, before it reacts. Only places near the reacting sites were searched.", "eV": {"r²SCAN+rVV10": -1.94, "HSE06-D3(BJ)": -1.96, "rev-vdW-DF2": -1.69, "RPBE": -0.82, "ωB97M-V": -1.93}, "agreement": "The slab's 4 methods with dispersion agree on the sign, and span 0.27 eV, or 14% of r²SCAN+rVV10's value. RPBE, without dispersion, has the same sign as r²SCAN+rVV10.", "zero_point_term_to_add_eV": {"r²SCAN+rVV10": 0.07}}, {"quantity": "reaction energy", "definition": "The energy of the products apart less that of the reactants apart. It's negative where the step releases energy. The surface after was relaxed from this path's end, and may not be in its lowest form.", "eV": {"r²SCAN+rVV10": -2.34, "HSE06-D3(BJ)": -2.31, "rev-vdW-DF2": -2.14, "RPBE": -1.81, "ωB97M-V": -2.33}, "agreement": "The slab's 4 methods with dispersion agree on the sign, and span 0.20 eV, or 9% of r²SCAN+rVV10's value. RPBE, without dispersion, has the same sign as r²SCAN+rVV10.", "zero_point_term_to_add_eV": {"r²SCAN+rVV10": 0.02}}, {"quantity": "reaction energy to the lowest product found", "definition": "The same equation's energy, to the lowest product of a separate search over sites and conformers, which a learned potential proposed and DFT relaxed. No path to that product was calculated. This case's series take this value. Its route or site, before it relaxed: at an NH₂ on Hf, with the protons on and beside the graft free to move. In it N160 is bonded to H149, H161, Al169 and Hf159; Al169 is bonded to N163, N160, C178 and C174.", "eV": {"r²SCAN+rVV10": -3.16, "HSE06-D3(BJ)": -3.15, "rev-vdW-DF2": -2.98, "RPBE": -2.58, "ωB97M-V": -3.16}, "agreement": "The slab's 4 methods with dispersion agree on the sign, and span 0.18 eV, or 6% of r²SCAN+rVV10's value. RPBE, without dispersion, has the same sign as r²SCAN+rVV10."}, {"quantity": "reaction energy before anything leaves", "definition": "The energy of the path's end less that of the reactants apart.", "eV": {"r²SCAN+rVV10": -2.49, "HSE06-D3(BJ)": -2.47, "rev-vdW-DF2": -2.28, "RPBE": -1.74, "ωB97M-V": -2.49}, "agreement": "The slab's 4 methods with dispersion agree on the sign, and span 0.21 eV, or 8% of r²SCAN+rVV10's value. RPBE, without dispersion, has the same sign as r²SCAN+rVV10.", "zero_point_term_to_add_eV": {"r²SCAN+rVV10": 0.06}}, {"quantity": "desorption energy of what leaves", "definition": "The energy of the products apart less that of the path's end. It includes the surface's relaxation afterwards, and no barrier to it was searched for.", "eV": {"r²SCAN+rVV10": 0.15, "HSE06-D3(BJ)": 0.17, "rev-vdW-DF2": 0.14, "RPBE": -0.07, "ωB97M-V": 0.16}, "agreement": "The slab's 4 methods with dispersion agree on the sign, and span 0.03 eV, or 20% of r²SCAN+rVV10's value. RPBE, without dispersion, has the opposite sign to r²SCAN+rVV10.", "zero_point_term_to_add_eV": {"r²SCAN+rVV10": -0.04}}], "rate_constants": {"about": "log₁₀ of rates in s⁻¹ over one saddle at one site, by harmonic transition-state theory. Each takes its method's energies, and r²SCAN+rVV10's quantum vibrations of the atoms that the zero-point terms cover, with those under 50 cm⁻¹ raised to that. The spread is that of the methods with dispersion. It isn't the whole error, since tunnelling, other paths, anharmonic motion and the other atoms' entropy are left out. None is given where a barrier is too low for the theory, or from a molecule that the method binds by under 3kT. They haven't been checked against measurements, and aren't rates of growth or etching.", "tables": [{"of": "From the gas over the saddle. It's for a free site and an ideal gas at 1 Torr, and holds while adsorbed molecules mostly desorb again. None is given where they would mostly fill the site.", "rates": [{"celsius": 400, "log10_per_second": {"r²SCAN+rVV10": null, "HSE06-D3(BJ)": null, "rev-vdW-DF2": 2.2, "RPBE": -4.4, "ωB97M-V": null}}]}, {"of": "From the adsorbed complex over the saddle. The molecule can desorb instead, so this doesn't rank gases by how readily they react.", "rates": [{"celsius": 100, "log10_per_second": {"r²SCAN+rVV10": -3.4, "HSE06-D3(BJ)": -4.2, "rev-vdW-DF2": -3.1, "RPBE": -3.2, "ωB97M-V": -5.2}, "spread_in_decades": 2.1}, {"celsius": 200, "log10_per_second": {"r²SCAN+rVV10": -0.1, "HSE06-D3(BJ)": -0.7, "rev-vdW-DF2": 0.2, "RPBE": 0.1, "ωB97M-V": -1.5}, "spread_in_decades": 1.7}, {"celsius": 300, "log10_per_second": {"r²SCAN+rVV10": 2.1, "HSE06-D3(BJ)": 1.6, "rev-vdW-DF2": 2.3, "RPBE": 2.2, "ωB97M-V": 1.0}, "spread_in_decades": 1.3}, {"celsius": 400, "log10_per_second": {"r²SCAN+rVV10": 3.6, "HSE06-D3(BJ)": 3.2, "rev-vdW-DF2": 3.8, "RPBE": 3.7, "ωB97M-V": 2.7}, "spread_in_decades": 1.1}]}, {"of": "Backwards from the path's end over the saddle. The molecule can desorb instead, so this doesn't rank gases by how readily they react.", "rates": [{"celsius": 100, "log10_per_second": {"r²SCAN+rVV10": -12.5, "HSE06-D3(BJ)": -12.8, "rev-vdW-DF2": null, "RPBE": null, "ωB97M-V": -14.3}}, {"celsius": 200, "log10_per_second": {"r²SCAN+rVV10": null, "HSE06-D3(BJ)": -7.8, "rev-vdW-DF2": null, "RPBE": null, "ωB97M-V": null}}]}]}, "notes": ["In the search for the lowest product the protons around the graft could move. So its bridging N usually keeps both its H atoms, with a neighbouring group having lost one instead, and the graft can gain a further bond to the surface. The equation shows neither."], "states": {"about": "All of these are r²SCAN+rVV10's, unless a key names another method. An atom's number is its place in the cell, and a bonded neighbour is any atom within about 1.3 times the sum of the covalent radii, which at a saddle can be a mere contact. Energies count from the surface before the step, with any arriving gas far away. An imaginary wavenumber is from DFT's curvature along a direction that the optimiser's model gave, so its size is a lower limit. Stiff vibrations are the harmonic ones above 1300 cm⁻¹, of the atoms around the reacting bonds alone. A slab's gap and edges are those of the whole thin slab at its k-points, surface states and underside included, so they aren't the material's own. Where a molecule has no bound empty level, its LUMO is a state of its box. The dipole is the whole cell's, and is positive where its positive end is on top.", "in_order": [{"state": "the surface before the step", "is": "a minimum", "lengths_Å": {"N163–H164": 1.01}, "stiff_vibrations_per_cm": [1557, 3490, 3576], "bonded_neighbours_Å": {"N163": "H165 1.01, H164 1.01, Hf159 2.09", "H164": "N163 1.01"}, "bader_charges_e": {"N163": -1.3, "H164": 0.34}, "gap_eV": {"r²SCAN+rVV10": 3.63, "HSE06-D3(BJ)": 4.18}, "band_edges_from_the_vacuum_eV": {"r²SCAN+rVV10": {"highest_filled": -4.54, "lowest_empty": -0.9}, "HSE06-D3(BJ)": {"highest_filled": -5.14, "lowest_empty": -0.95}}, "dipole_e_Å": 0.51}, {"state": "the arriving gas", "is": "a molecule of AlC₃H₉", "lengths_Å": {"Al169–C170": 1.95}, "bonded_neighbours_Å": {"Al169": "C170 1.95, C174 1.95, C178 1.95", "C170": "H173 1.09, H172 1.09, H171 1.10, Al169 1.95"}, "bader_charges_e": {"Al169": 2.35, "C170": -0.75}, "homo_lumo_gap_eV": {"r²SCAN+rVV10": 5.74, "HSE06-D3(BJ)": 6.39}}, {"state": "the adsorbed complex", "is": "a minimum off the path, the lowest that was found with the gas whole, which may lie at another site", "energy_eV": -1.94, "lengths_Å": {"Al169–C170": 2.01, "Al169–N166": 1.96, "Al169–H168": 2.38}, "bonded_neighbours_Å": {"N166": "H167 1.02, H168 1.02, Al169 1.96, Hf159 2.30", "H168": "N166 1.02", "Al169": "N166 1.96, C174 1.98, C178 2.01, C170 2.01", "C170": "H171 1.09, H172 1.10, H173 1.10, Al169 2.01"}, "bader_charges_e": {"N166": -1.45, "H168": 0.34, "Al169": 2.42, "C170": -0.68, "sum over the atoms from the gas": -0.02}, "gap_eV": {"r²SCAN+rVV10": 3.98, "HSE06-D3(BJ)": 4.57}, "dipole_e_Å": -0.28, "other_bonds_since_the_reactants": "N151–Hf159 and N166–Al169 formed"}, {"state": "the path's start", "is": "a minimum", "energy_eV": -1.58, "lengths_Å": {"H164–C170": 2.83, "Al169–N163": 2.01, "N163–H164": 1.02, "Al169–C170": 2.0}, "other_bonds_since_the_reactants": "N151–Hf159 formed"}, {"state": "the saddle", "is": "a saddle", "energy_eV": -0.65, "lengths_Å": {"H164–C170": 1.56, "Al169–N163": 2.01, "N163–H164": 1.2, "Al169–C170": 2.5}, "angles_deg": {"N163–H164–C170": 165, "Al169–C170–H164": 51, "H164–N163–Al169": 70, "C170–Al169–N163": 74}, "imaginary_wavenumber_per_cm": 988, "bonded_neighbours_Å": {"N163": "H165 1.02, H164 1.20, Al169 2.01, Hf159 2.15", "H164": "N163 1.20, Al169 1.95", "Al169": "H164 1.95, C178 1.97, C174 2.03, C170 2.50, N163 2.01, N166 2.03", "C170": "H172 1.10, H173 1.10, H171 1.10, Al169 2.50"}, "bader_charges_e": {"N163": -1.59, "H164": 0.39, "Al169": 2.44, "C170": -0.45}, "gap_eV": {"r²SCAN+rVV10": 3.02, "HSE06-D3(BJ)": 3.54}, "dipole_e_Å": -0.43, "other_bonds_since_the_reactants": "N151–Hf159 and N166–Al169 formed"}, {"state": "the path's end", "is": "a minimum", "energy_eV": -2.49, "lengths_Å": {"H164–C170": 1.09, "Al169–N163": 1.86, "N163–H164": 2.84, "Al169–C170": 3.99}, "bonded_neighbours_Å": {"N163": "H165 1.01, Al169 1.86, Hf159 2.04", "H164": "C170 1.09", "Al169": "N163 1.86, N166 1.96, C178 1.97, C174 2.01", "C170": "H172 1.09, H164 1.09, H171 1.09, H173 1.09"}, "bader_charges_e": {"N163": -1.7, "H164": 0.01, "Al169": 2.44, "C170": 0.0}, "gap_eV": {"r²SCAN+rVV10": 3.53, "HSE06-D3(BJ)": 4.11}, "dipole_e_Å": -0.35, "other_bonds_since_the_reactants": "N151–Hf159 and N166–Al169 formed"}, {"state": "the surface after the step", "is": "a minimum", "lengths_Å": {"Al169–N163": 1.86}, "bonded_neighbours_Å": {"N163": "H165 1.01, Al169 1.86, Hf159 2.03", "Al169": "N163 1.86, N166 1.96, C178 1.97, C174 2.01"}, "bader_charges_e": {"N163": -1.69, "Al169": 2.44}, "gap_eV": {"r²SCAN+rVV10": 3.53, "HSE06-D3(BJ)": 4.1}, "band_edges_from_the_vacuum_eV": {"r²SCAN+rVV10": {"highest_filled": -5.19, "lowest_empty": -1.66}, "HSE06-D3(BJ)": {"highest_filled": -5.75, "lowest_empty": -1.65}}, "dipole_e_Å": -0.37, "other_bonds_since_the_reactants": "N151–Hf159 and N166–Al169 formed"}, {"state": "the leaving gas", "is": "a molecule of CH₄", "lengths_Å": {"H164–C170": 1.09}, "bonded_neighbours_Å": {"H164": "C170 1.09", "C170": "H173 1.09, H171 1.09, H172 1.09, H164 1.09"}, "bader_charges_e": {"H164": -0.01, "C170": 0.02}, "homo_lumo_gap_eV": {"r²SCAN+rVV10": 9.74, "HSE06-D3(BJ)": 10.18}}]}, "structures": {"about": "Positions in Å of the reacting groups and the atoms that hold them, with the vacuum along +z. The slab is periodic in its plane, so two bonded atoms may be printed a cell apart. The minima and saddles are r²SCAN+rVV10's.", "the path's start": "Hf159 -0.38 10.22 15.17; N163 -0.03 8.43 16.54; H164 -0.15 7.58 16.00; H165 -0.79 8.41 17.23; N166 0.69 11.09 16.73; Al169 1.55 7.94 17.68; C170 1.76 5.98 17.33; H171 0.84 5.38 17.45; H172 2.50 5.54 18.01; H173 2.14 5.82 16.31; C174 3.30 8.79 17.17; H175 3.98 8.67 18.03; H176 3.26 9.87 16.97; H177 3.80 8.30 16.33; C178 0.95 8.45 19.50; H179 0.02 7.95 19.79; H180 1.69 8.17 20.25; H181 0.78 9.52 19.63", "the saddle": "Hf159 -0.44 10.15 15.11; N163 -0.18 8.43 16.37; H164 0.60 7.53 16.51; H165 -0.90 8.26 17.06; N166 0.83 10.88 16.84; Al169 1.40 9.04 17.46; C170 1.77 6.61 16.99; H171 1.13 5.74 17.22; H172 2.47 6.69 17.82; H173 2.36 6.38 16.10; C174 3.38 9.25 17.09; H175 3.89 9.19 18.06; H176 3.68 10.23 16.67; H177 3.84 8.48 16.47; C178 0.88 8.96 19.37; H179 -0.15 9.29 19.53; H180 0.96 7.96 19.79; H181 1.51 9.61 19.99", "the path's end": "Hf159 -0.49 10.17 15.17; N163 -0.43 8.73 16.61; H164 0.67 6.20 17.30; H165 -0.99 7.92 16.86; N166 0.97 10.98 16.75; Al169 0.92 9.30 17.76; C170 0.99 5.32 17.85; H171 0.30 4.49 17.67; H172 1.02 5.54 18.91; H173 1.99 5.04 17.53; C174 2.73 8.46 17.55; H175 3.06 7.98 18.48; H176 3.50 9.21 17.32; H177 2.79 7.69 16.77; C178 0.39 9.61 19.64; H179 -0.49 10.25 19.72; H180 0.15 8.68 20.16; H181 1.19 10.09 20.22"}, "notes_on_the_results": {"doubts": ["The prepared surface is metastable. A lowest product may gain by that same move."]}, "run_times": ["search for the lowest product with the learned potential PET-MAD and D3(BJ), 5 runs (164 to 181 atoms): 511 to 1,324 s each on 16 vCPUs (AMD EPYC, Intel Xeon).", "first guesses at the step's saddles with the learned potential PET-MAD and D3(BJ), 5 runs (164 to 181 atoms): 559 to 988 s each on 16 vCPUs (AMD EPYC, Intel Xeon).", "relaxations with a learned potential, and not DFT, 6 runs (162 to 181 atoms): 32 to 58 s each on one shared H100.", "checks of the proposed structures with the learned potential PET-MAD and D3(BJ), 6 runs (164 to 181 atoms): 43 to 711 s each on 8 vCPUs (AMD EPYC, Intel Xeon).", "r²SCAN+rVV10 relaxation in our DFT code, with the learned potential PET-MAD choosing the steps, 32 runs (159 to 181 atoms): 32 to 259 s each on 16 vCPUs (AMD EPYC, Intel Xeon).", "r²SCAN+rVV10 single point in our DFT code, with a search for lower electronic states, 35 runs (159 to 181 atoms): 38 to 577 s each on 16 vCPUs (AMD EPYC, AMD EPYC 9755, Intel Xeon, Intel Xeon 6975P-C).", "r²SCAN+rVV10 relaxation of a molecule in our DFT code, with the learned potential PET-MAD choosing the steps, 5 runs (4 to 13 atoms): 14 to 105 s each on 8 vCPUs (AMD EPYC, Intel Xeon).", "r²SCAN+rVV10 single point of a molecule in our DFT code, with a search for lower electronic states, 5 runs (4 to 13 atoms): 14 to 124 s each on 8 vCPUs (AMD EPYC, Intel Xeon).", "search for the step's paths with the learned potential PET-MAD and D3(BJ) (181 atoms): 5,626 s on 16 vCPUs (Intel Xeon).", "searches for saddles and their ends with a learned potential, and not DFT, 3 runs (181 atoms): 22 to 80 s each on one shared H100.", "turning groups about their bonds, with no energies: 4 s on 4 vCPUs (AMD EPYC).", "r²SCAN+rVV10 search for saddles and their ends in our DFT code, with the learned potential PET-MAD choosing the steps (181 atoms): 2,444 s on 16 vCPUs (Intel Xeon).", "relaxations with the learned potential PET-MAD and D3(BJ) (176 atoms): 145 s on 16 vCPUs (Intel Xeon).", "rev-vdW-DF2 single point in our DFT code, with a search for lower electronic states, 2 runs (168 to 176 atoms): 40 to 52 s each on 16 vCPUs (AMD EPYC).", "RPBE single point in our DFT code, with a search for lower electronic states, 2 runs (168 to 176 atoms): 31 to 47 s each on 16 vCPUs (AMD EPYC, Intel Xeon).", "HSE06-D3(BJ) single point in our DFT code, with a search for lower electronic states (176 atoms): 28 s on one H100.", "ωB97M-V single point in our DFT code, with a search for lower electronic states (176 atoms): 34 s on one H100.", "rev-vdW-DF2 single point of a molecule in our DFT code, with a search for lower electronic states, 2 runs (5 to 13 atoms): 8 to 16 s each on 8 vCPUs (AMD EPYC).", "RPBE single point of a molecule in our DFT code, with a search for lower electronic states, 2 runs (5 to 13 atoms): 5 to 9 s each on 8 vCPUs (AMD EPYC).", "HSE06-D3(BJ) single point of a molecule in our DFT code, with a search for lower electronic states, 2 runs (5 to 13 atoms): 9 to 20 s each on 8 vCPUs (AMD EPYC).", "ωB97M-V single point of a molecule in our DFT code, with a search for lower electronic states, 2 runs (5 to 13 atoms): 58 to 60 s each on 8 vCPUs (AMD EPYC, Intel Xeon).", "HSE06-D3(BJ) single point in our DFT code, with a search for lower electronic states (168 atoms): 537 s on 16 vCPUs (Intel Xeon).", "ωB97M-V single point in our DFT code, with a search for lower electronic states (168 atoms): 1,852 s on 16 vCPUs (Intel Xeon).", "rev-vdW-DF2 single points on 4 structures in our DFT code, with a search for lower electronic states (181 atoms): 702 s on 16 vCPUs (Intel Xeon).", "RPBE single points on 4 structures in our DFT code, with a search for lower electronic states (181 atoms): 181 s on 16 vCPUs (Intel Xeon).", "HSE06-D3(BJ) single points on 4 structures in our DFT code, with a search for lower electronic states (181 atoms): 821 s on 16 vCPUs (AMD EPYC).", "ωB97M-V single points on 4 structures in our DFT code, with a search for lower electronic states (181 atoms): 4,707 s on 16 vCPUs (Intel Xeon).", "r²SCAN+rVV10 force constants by finite differences in our DFT code, 5 runs (168 to 181 atoms): 542 to 2,065 s each on 16 vCPUs (AMD EPYC, Intel Xeon).", "r²SCAN+rVV10 force constants by finite differences in our DFT code, 2 runs (5 to 13 atoms): 59 to 259 s each on 8 vCPUs (AMD EPYC)."]}